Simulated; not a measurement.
{"formula": "HgGa2Se4", "space_group": "I-4", "property": "an insulator's gap by self-consistent GW, the same whatever the starting functional", "method": {"name": "QSGW, starting from the crystal as relaxed in r²SCAN+rVV10", "program": "VASP 6.6.1; our DFT code", "as_run": ["QSGW, by VASP on top of our DFT code's G₀W₀, on the structure that r²SCAN+rVV10 relaxed in our DFT code, without spin–orbit coupling or phonons. Starting from HSE06, the levels and orbitals are iterated in both G and the screening."], "by_quantity": ["band gap, least direct gap: QSGW"], "in_general": "Quasiparticle self-consistent GW iterates the levels and orbitals until they reproduce themselves, so it doesn't depend on the starting functional. Its screening lacks the attraction between electrons and holes and is too weak, so its gaps were 0.55 eV wider than measured ones on average over 154 crystals (Großmann and colleagues, 2025). Spin–orbit coupling and phonons, which both narrow gaps, are left out. Our DFT code calculates the first step and VASP the further cycles. Our own scripts extrapolate the first step in plane waves and k-points, add the cycles' change, corrected for their coarse mesh, and interpolate onto denser bands."}, "notes": ["QSGW, by VASP on top of our DFT code's G₀W₀, on the structure that r²SCAN+rVV10 relaxed in our DFT code, without spin–orbit coupling or phonons. Starting from HSE06, the levels and orbitals are iterated in both G and the screening."], "values": {"band_gap_by_QSGW_in_eV": 2.48, "least_direct_gap_by_QSGW_in_eV": 2.48}, "structure": {"cell": {"a": 5.756, "c": 10.782}, "sites": [["Hg", "2a", 0, 0, 0], ["Ga", "2b", 0, 0, 0.5], ["Ga", "2c", 0, 0.5, 0.25], ["Se", "8g", 0.2227, 0.24, 0.64]], "relaxed_in": "r²SCAN+rVV10", "starting_structure": "a calculated one from the Materials Project"}, "notes_on_the_results": {"notes": ["Band gap by QSGW: 2.48 eV, direct, at Γ.", "Between the two edge states HSE06 gives a gap of 1.90 eV, one step of GW from it gives 2.32 and QSGW gives 2.48.", "Spin–orbit coupling narrows r²SCAN's gap by 0.12 eV, which isn't included."], "on_the_method": {"caveats": ["The numerical error is about ±0.09 eV, its largest part from the first step's extrapolations."], "uncertainty_of_the_calculation": {"band gap": "0.09 eV"}}}, "run_times": {"this_calculation": ["Our DFT code, G₀W₀@HSE06 quasiparticle energies with their ground state, 2 runs (7 atoms, 461 bands, 100 eV screening cutoff): 22 s (32 k-points) and 35 s (4×4×4 k-mesh) on 16 vCPUs (AMD EPYC).", "Our DFT code, G₀W₀@r²SCAN quasiparticle energies with their ground state, 4 runs (7 atoms, 4 k-points): from 9 s (461 bands, 100 eV screening cutoff) to 70 s (1,763 bands, 260 eV screening cutoff) on 4 vCPUs (Intel Xeon), summing to 2.1 min.", "Our DFT code, r²SCAN+rVV10 single point with band energies (7 atoms, 4×4×4 k-mesh, bands at 11 k-points): 9 s on 4 vCPUs (Intel Xeon).", "Our DFT code, r²SCAN single point, 2 runs (7 atoms): 8 s (4×4×4 k-mesh) and 13 s (245 k-points) on 4 vCPUs (Intel Xeon).", "Our DFT code, r²SCAN single point with band energies, 2 runs (7 atoms, 4×4×4 k-mesh): 7 s (bands at 3 k-points) and 16 s (bands at 62 k-points) on 4 vCPUs (Intel Xeon).", "Our DFT code, r²SCAN+SOC single point with band energies (7 atoms, 4×4×4 k-mesh, with a search for the band edges over many further k-points): 8 s on 16 vCPUs (AMD EPYC)."]}}